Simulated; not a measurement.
{"material": "amorphous Si₀.₇Hf₀.₃O₂ on InSb", "family": "amorphous insulators on silicon, germanium and other cubic channels", "design": {"channel": "InSb", "host": "Si", "guest": "Hf", "share": 0.3, "nitrogen": 0}, "what": "band alignment of amorphous Si₀.₇Hf₀.₃O₂ and InSb(001), as the mean of 10 stacks", "method": "A stack is periodic, with two abrupt interfaces on InSb(001), and has no native oxide, interlayer, hydrogen or fixed charge. Both of the channel's faces end in In. The insulator has just enough extra anions to take the electrons of the faces' cut bonds. The insulator was melted and quenched between the faces by the learned potential PET-MAD, with every mass set to 25 u, under restraints that keep the channel whole, its back bonds free of anions, the anions apart and the film unpolarised. Then r²SCAN relaxed it for up to about eight steps at one k-point, with the channel's inner planes held, and lined up the two sides by the potentials at their atoms. The insulator's edges are medians over 6 cells of the glass alone, which PET-MAD quenched and r²SCAN relaxed. They are from PBE0 with 1/ε∞ of exact exchange, in one snapshot of PET-MAD's zero-point and 300 K vibrations. The channel's edges are HSE06's at r²SCAN's lattice, with the valence edge raised as spin–orbit coupling raises r²SCAN's. The code is our DFT code, but for the channel's lattice and spin–orbit shift and the glass's ε∞, which are VASP's. The optical permittivity is from r²SCAN in VASP.", "check_against_measurements": {"summary": "This method failed its check, against internal photoemission from one group on 12 channels and photoemission from seven groups on silicon. Between channels, a change in the insulator's conduction edge over the channel's valence edge was 0.68 eV off (root mean square), where 0.5 was allowed and predicting no change gives 0.70. A change of insulator was 0.69 eV off for electrons, against 0.64, and 0.87 for holes, against 0.92. Without silica, both were about twice as far off as predicting no change. Against internal photoemission, the conduction edges of insulators other than silica lay 0.5 eV too low on silicon, on average, and 0.5 eV too high on germanium. Barriers for holes were 0.7 eV too high on average, and Al₂O₃'s and HfO₂'s on silicon 0.9 to 2.3 eV too high. Nine of the alloy channels weren't compared, SiGe among them. The channel's gap, which the barrier for electrons subtracts, is unchecked, as are the density, the permittivity and the bonds.", "properties": {}}, "caveats": ["The potential feels no long-range field, and it sets where the ions near the interface end up, and so the interface's dipole. Melting eight pairs again in r²SCAN moved their mean barriers by up to 0.7 eV, and the standard errors leave that out.", "A stack has a gap if r²SCAN gives it over 0.3 eV at its one k-point. The others are averaged in, and the mean is unsound if they are the majority.", "By our own rule, a cell is partly crystallised if its cations' strongest Bragg peak is over half a perfect crystal's. Glassy ones have 0.15 to 0.4 of it, and some lie between.", "The hybrid's gaps of these glasses can miss those of real films by about 2 eV either way. Silica's is 9.9 eV against a measured 8.9 (Afanas'ev and Stesmans, 2000)."], "caution": "Some of these results are doubtful; see the notes after them.", "percent_of_stacks_with_a_gap": 80.0, "channel_gap_ev": 0.017, "values": {"electron_barrier_ev": 4.576, "hole_barrier_ev": 3.854, "insulator_gap_ev": 8.446, "density_g_cm3": 3.711, "optical_permittivity": 2.463}, "standard_errors_of_sampling": {"electron_barrier_ev": 0.119, "hole_barrier_ev": 0.114, "insulator_gap_ev": 0.144, "density_g_cm3": 0.089, "optical_permittivity": 0.04}, "standard_deviation_between_stacks_ev": 0.226, "with_the_glass_edges_from": {"r2scan": {"electron_barrier_ev": 3.58, "hole_barrier_ev": 1.795}, "hse06": {"electron_barrier_ev": 3.875, "hole_barrier_ev": 2.605}, "dielectric_dependent_pbe0_at_rest": {"electron_barrier_ev": 4.79, "hole_barrier_ev": 4.001}}, "partly_crystallised_but_counted_with_the_rest": {"stacks": "0 of 10", "cells_of_the_glass": "0 of 6"}, "definitions": "The barrier for holes is the channel's valence edge less the insulator's, and that for electrons is the insulator's conduction edge less the channel's. By our own rule, the glass's valence edge passes over one filled level for every 20 anions, which in oxides usually puts it 0.2 to 0.7 eV under the highest, and with nitrogen can put it further. Its conduction edge passes over up to as many empty levels that are spread over fewer than ten atoms.", "notes_on_the_results": {"caveats": ["The channel has next to no gap in this calculation, and any that the real one has would lower the barrier for electrons."]}, "run_times": ["r²SCAN and HSE06 on the channel's crystal in our DFT code (8 atoms): 59 s on 16 vCPUs (AMD EPYC).", "melt, quench and vibrations of the glass with PET-MAD, 6 runs (111 atoms): 2,100 to 2,562 s each on 4 vCPUs (AMD EPYC).", "r²SCAN relaxation of the glass in our DFT code, 6 runs (111 atoms): 136 to 384 s each on 16 vCPUs (AMD EPYC, Intel Xeon).", "levels of the glass in our DFT code, once with HSE06 and twice with dielectric-dependent PBE0, 6 runs (111 atoms): 381 to 595 s each on 16 vCPUs (AMD EPYC, Intel Xeon).", "melt and quench of the insulator on the channel with PET-MAD, 10 runs (292 atoms): 833 to 1,866 s each on 16 vCPUs (AMD EPYC, Intel Xeon).", "r²SCAN relaxation of the stack in our DFT code, 10 runs (292 atoms): 406 to 2,003 s each on 16 vCPUs (AMD EPYC, Intel Xeon)."]}